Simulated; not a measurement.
{"series": "GaN with 4 Ca on cation sites and 4 Zr on cation sites, in a cell of 48 formula units, as a film", "what_changes": "the strain", "about": "These values are gathered from the members' own records, and the series may have further members that aren't given here. A pair of members is compared in the methods that have both. The methods disagree on it if two put it in opposite orders, each by more than any stated margin, and it's otherwise too close to tell if one is within that margin. Signs are counted likewise. A percentage is null where the mean size is within the margin. Agreement between methods doesn't show that they're right.", "quantities": [{"quantity": "the wurtzite phase's gap, in eV", "methods_and_checks": ["DFT, from structures that the learned potential PET-MAD proposed. Each semilocal functional has its own relaxations, and any other method is a single point on those of r²SCAN+rVV10. A film is a bulk cell, strained from its own composition's stress-free wurtzite phase. The gap counts a defect's level. The nearest checks against measurements follow. The HSE06 gap, against AlScN, AlBN, AlYN and ZnMgO films: 12% off on 13 values (mark 10%); the changes are 39% off; 7 of 8 go the right way. This missed our marks."], "members": [{"member": "-2%", "r²SCAN+rVV10": 2.16, "r²SCAN": 2.16, "PBEsol": 1.71, "LDA": 1.9, "HSE06": 3.04}, {"member": "0%", "r²SCAN+rVV10": 2.07, "r²SCAN": 2.07, "PBEsol": 1.63, "LDA": 1.82, "HSE06": 2.95}, {"member": "2%", "r²SCAN+rVV10": 1.89, "r²SCAN": 1.89, "PBEsol": 1.47, "LDA": 1.65, "HSE06": 2.75}], "agreement": {"margin": 0.03, "all methods": {"on_each_member's_sign": {"agree": 3, "disagree": 0}, "on_each_pair's_order": {"agree": 3, "disagree": 0}}, "r²SCAN against r²SCAN+rVV10": {"on_each_member's_sign": {"agree": 3, "disagree": 0}, "on_each_pair's_order": {"agree": 3, "disagree": 0}, "mean_difference": 0.0, "mean_absolute_difference_as_percent_of_the_mean_size": 0.0, "mean_absolute_difference_in_changes_between_members_as_percent_of_their_mean_size": 0.0}, "PBEsol against r²SCAN+rVV10": {"on_each_member's_sign": {"agree": 3, "disagree": 0}, "on_each_pair's_order": {"agree": 3, "disagree": 0}, "mean_difference": -0.437, "mean_absolute_difference_as_percent_of_the_mean_size": 21.4, "mean_absolute_difference_in_changes_between_members_as_percent_of_their_mean_size": 11.1}, "LDA against r²SCAN+rVV10": {"on_each_member's_sign": {"agree": 3, "disagree": 0}, "on_each_pair's_order": {"agree": 3, "disagree": 0}, "mean_difference": -0.25, "mean_absolute_difference_as_percent_of_the_mean_size": 12.3, "mean_absolute_difference_in_changes_between_members_as_percent_of_their_mean_size": 7.4}, "HSE06 against r²SCAN+rVV10": {"on_each_member's_sign": {"agree": 3, "disagree": 0}, "on_each_pair's_order": {"agree": 3, "disagree": 0}, "mean_difference": 0.873, "mean_absolute_difference_as_percent_of_the_mean_size": 42.8, "mean_absolute_difference_in_changes_between_members_as_percent_of_their_mean_size": 7.4}}}, {"quantity": "the barrier to uniform reversal by the layered hexagonal structure, in meV per formula unit", "methods_and_checks": ["DFT, from structures that the learned potential PET-MAD proposed. Each semilocal functional has its own relaxations, and any other method is a single point on those of r²SCAN+rVV10. A film is a bulk cell, strained from its own composition's stress-free wurtzite phase. A barrier is its top over the starting state, so it leaves out the larger climb from any lower structure on the way. Barriers have no measured values. The nearest checks against measurements follow, for r²SCAN+rVV10. The steepest slope of a uniform reversal's energy against its polarisation, in stress-free cells, against alloy films' coercive fields: 4.0 times as large on 9 values (mark 50%). This missed our marks. In clamped AlScN it's 6 times. Films switch by nuclei and moving walls. That slope's relative changes, against those of coercive fields: the changes are 39% off; 12 of 14 go the right way. This met our marks."], "members": [{"member": "-2%", "r²SCAN+rVV10": 532.1, "r²SCAN": 514.8, "PBEsol": 502.0, "LDA": 528.3, "HSE06": 524.3}, {"member": "0%", "r²SCAN+rVV10": 435.0, "r²SCAN": 431.5, "PBEsol": 409.8, "LDA": 427.2, "HSE06": 439.2}, {"member": "2%", "r²SCAN+rVV10": 343.4, "r²SCAN": 346.7, "PBEsol": 320.8, "LDA": 332.0, "HSE06": 352.7}], "agreement": {"margin": 2.0, "all methods": {"on_each_member's_sign": {"agree": 3, "disagree": 0}, "on_each_pair's_order": {"agree": 3, "disagree": 0}}, "r²SCAN against r²SCAN+rVV10": {"on_each_member's_sign": {"agree": 3, "disagree": 0}, "on_each_pair's_order": {"agree": 3, "disagree": 0}, "mean_difference": -5.83, "mean_absolute_difference_as_percent_of_the_mean_size": 1.8, "mean_absolute_difference_in_changes_between_members_as_percent_of_their_mean_size": 10.9}, "PBEsol against r²SCAN+rVV10": {"on_each_member's_sign": {"agree": 3, "disagree": 0}, "on_each_pair's_order": {"agree": 3, "disagree": 0}, "mean_difference": -26.0, "mean_absolute_difference_as_percent_of_the_mean_size": 5.9, "mean_absolute_difference_in_changes_between_members_as_percent_of_their_mean_size": 4.0}, "LDA against r²SCAN+rVV10": {"on_each_member's_sign": {"agree": 3, "disagree": 0}, "on_each_pair's_order": {"agree": 3, "disagree": 0}, "mean_difference": -7.67, "mean_absolute_difference_as_percent_of_the_mean_size": 1.8, "mean_absolute_difference_in_changes_between_members_as_percent_of_their_mean_size": 4.0}, "HSE06 against r²SCAN+rVV10": {"on_each_member's_sign": {"agree": 3, "disagree": 0}, "on_each_pair's_order": {"agree": 3, "disagree": 0}, "mean_difference": 1.9, "mean_absolute_difference_as_percent_of_the_mean_size": 1.6, "mean_absolute_difference_in_changes_between_members_as_percent_of_their_mean_size": 9.1}}}, {"quantity": "the barrier on the lowest free path found, in meV per formula unit", "methods_and_checks": ["DFT, from structures that the learned potential PET-MAD proposed. Each semilocal functional has its own relaxations, and any other method is a single point on those of r²SCAN+rVV10. A film is a bulk cell, strained from its own composition's stress-free wurtzite phase. A barrier is its top over the starting state, so it leaves out the larger climb from any lower structure on the way. On a free path the rows of atoms needn't reverse in step, so its barrier depends on the cell's size. The main method is r²SCAN+rVV10. The other methods have only the saddle that is highest in the main one. Barriers have no measured values. The nearest checks against measurements follow, for r²SCAN+rVV10. The steepest slope of a uniform reversal's energy against its polarisation, in stress-free cells, against alloy films' coercive fields: 4.0 times as large on 9 values (mark 50%). This missed our marks. In clamped AlScN it's 6 times. Films switch by nuclei and moving walls. That slope's relative changes, against those of coercive fields: the changes are 39% off; 12 of 14 go the right way. This met our marks."], "members": [{"member": "-2%", "r²SCAN+rVV10": 102.8, "r²SCAN": 97.3, "PBEsol": 96.0, "LDA": 102.2, "HSE06": 95.0}, {"member": "0%", "r²SCAN+rVV10": 93.8, "r²SCAN": 88.6, "PBEsol": 86.8, "LDA": 92.8, "HSE06": 86.4}, {"member": "2%", "r²SCAN+rVV10": 81.9, "r²SCAN": 77.9, "PBEsol": 76.1, "LDA": 81.0, "HSE06": 76.8}], "agreement": {"margin": 2.0, "all methods": {"on_each_member's_sign": {"agree": 3, "disagree": 0}, "on_each_pair's_order": {"agree": 3, "disagree": 0}}, "r²SCAN against r²SCAN+rVV10": {"on_each_member's_sign": {"agree": 3, "disagree": 0}, "on_each_pair's_order": {"agree": 3, "disagree": 0}, "mean_difference": -4.9, "mean_absolute_difference_as_percent_of_the_mean_size": 5.3, "mean_absolute_difference_in_changes_between_members_as_percent_of_their_mean_size": 7.2}, "PBEsol against r²SCAN+rVV10": {"on_each_member's_sign": {"agree": 3, "disagree": 0}, "on_each_pair's_order": {"agree": 3, "disagree": 0}, "mean_difference": -6.53, "mean_absolute_difference_as_percent_of_the_mean_size": 7.0, "mean_absolute_difference_in_changes_between_members_as_percent_of_their_mean_size": 5.7}, "LDA against r²SCAN+rVV10": {"on_each_member's_sign": {"agree": 3, "disagree": 0}, "on_each_pair's_order": {"agree": 3, "disagree": 0}, "mean_difference": -0.833, "mean_absolute_difference_as_percent_of_the_mean_size": 0.9, "mean_absolute_difference_in_changes_between_members_as_percent_of_their_mean_size": 1.9}, "HSE06 against r²SCAN+rVV10": {"on_each_member's_sign": {"agree": 3, "disagree": 0}, "on_each_pair's_order": {"agree": 3, "disagree": 0}, "mean_difference": -6.77, "mean_absolute_difference_as_percent_of_the_mean_size": 7.3, "mean_absolute_difference_in_changes_between_members_as_percent_of_their_mean_size": 12.9}}}, {"quantity": "the polarisation that reverses by the layered hexagonal structure, in μC/cm²", "methods_and_checks": ["DFT, from structures that the learned potential PET-MAD proposed. Each semilocal functional has its own relaxations, and any other method is a single point on those of r²SCAN+rVV10. A film is a bulk cell, strained from its own composition's stress-free wurtzite phase. The nearest checks against measurements follow, for r²SCAN+rVV10. The polarisation, against the remanent one of AlScN, AlBN, AlYN, AlGdN, GaScN and ZnMgO films: 7% off on 15 values (mark 10%); the changes are 37% off; 6 of 6 go the right way. This met our marks."], "members": [{"member": "-2%", "r²SCAN+rVV10": 132.2, "r²SCAN": 131.4, "PBEsol": 131.9, "LDA": 134.7}, {"member": "0%", "r²SCAN+rVV10": 123.1, "r²SCAN": 122.7, "PBEsol": 123.0, "LDA": 125.2}, {"member": "2%", "r²SCAN+rVV10": 114.4, "r²SCAN": 114.3, "PBEsol": 114.3, "LDA": 116.0}], "agreement": {"margin": 0.3, "all methods": {"on_each_member's_sign": {"agree": 3, "disagree": 0}, "on_each_pair's_order": {"agree": 3, "disagree": 0}}, "r²SCAN against r²SCAN+rVV10": {"on_each_member's_sign": {"agree": 3, "disagree": 0}, "on_each_pair's_order": {"agree": 3, "disagree": 0}, "mean_difference": -0.433, "mean_absolute_difference_as_percent_of_the_mean_size": 0.4, "mean_absolute_difference_in_changes_between_members_as_percent_of_their_mean_size": 3.9}, "PBEsol against r²SCAN+rVV10": {"on_each_member's_sign": {"agree": 3, "disagree": 0}, "on_each_pair's_order": {"agree": 3, "disagree": 0}, "mean_difference": -0.167, "mean_absolute_difference_as_percent_of_the_mean_size": 0.1, "mean_absolute_difference_in_changes_between_members_as_percent_of_their_mean_size": 1.1}, "LDA against r²SCAN+rVV10": {"on_each_member's_sign": {"agree": 3, "disagree": 0}, "on_each_pair's_order": {"agree": 3, "disagree": 0}, "mean_difference": 2.07, "mean_absolute_difference_as_percent_of_the_mean_size": 1.7, "mean_absolute_difference_in_changes_between_members_as_percent_of_their_mean_size": 5.1}}}]}